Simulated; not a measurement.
{"fragment": "CCHCHC", "formula": "C4H2", "covered_by": "CO*, 4 in the cell, or 4.0 a nm²", "face": "Rh(111)", "about": "Part of a network of reactions for the thermal atomic layer deposition of Rh on itself. The slab was cut from the crystal at rev-vdW-DF2's lattice (a = 3.811 Å), and is 6.6 Å thick, with its lowest 50% of atoms held. In rev-vdW-DF2's tests of this slab with Cl, CO and an adatom, a finer k-mesh than the energies' moved an energy of adsorption by up to 0.01 eV (0.6%), a wider cell (where the site was the same) by 0.04 eV (2.1%), and more held layers by 0.06 eV (3.0%), where the percentages are of those energies' mean size. The clean slab has no moment in rev-vdW-DF2, but r²SCAN+rVV10 has a magnetic state that is 3 meV an atom lower, which isn't used.", "method": "Plane-wave PAW DFT in our DFT code. rev-vdW-DF2 made the structures and vibrations, from starts that learned potentials proposed, and r²SCAN+rVV10, optB88-vdW and RPBE are single points on those structures. optB88-vdW is close kin to rev-vdW-DF2, so their agreement shows little. RPBE has no dispersion, so it binds large fragments too weakly, to the slab and to each other. A star marks what is adsorbed. Energies are electronic, with no zero-point energy unless they say so. PET-MAD ran with D3 dispersion. The slab is Rh64, with its lowest 32 atoms held, in a cell of 1.01 nm² by 22.5 Å, with a dipole correction. Its k-mesh is 2×2 shifted for structures and 3×3 shifted for energies, which are extrapolated from a Gaussian smearing of 0.2 eV. Each energy had a search for lower electronic states. rev-vdW-DF2's also tested for a magnet, and the other methods have spin only where it found one. In a bond or a structure the slab's atoms are marked (s) and the layer's (l), and z is from the slab's highest atom under the layer alone. Atoms count as bonded within 1.22 times the sum of their covalent radii plus 0.1 Å, and hollows of different stacking aren't told apart. Wavenumbers are with the slab held still, so by the reduced mass the stretch of a bond to one of its atoms is too low, by up to about half where that atom is much the lighter. The layer is held still too, so the stretch of a heavy atom's bond to one of its light atoms can be several times too low. The layer's copies are spectators, and whatever the equation names is added to them. Every structure has that same count, which stay whole on the slab but are arranged anew, and its energy is taken against the layer alone, as its own search arranged it, which needn't be the lowest way. What is added can squeeze the spectators into the rest of a small cell, which can cost more than on a wide face at this coverage. Only a metal atom that is added, bare or in a complex, may bond to spectators, and not if one of its ligands is their like. Any other bond to one counts as another species, and so as another step. Whether such a layer would form, or last at a process's temperature, isn't tested here.", "the_layer_alone_in_rev-vdW-DF2": {"copies_by_their_bonds": {"C to 3 Rh": 4}}, "known_errors": ["Against 9 binding energies of H, O and small molecules on Ru, Rh and Ir, derived from measurements, the mean absolute error was 0.33 eV (29% of the mean size) in rev-vdW-DF2, 0.49 (43%) in r²SCAN+rVV10, 0.33 (29%) in optB88-vdW and 0.29 (25%) in RPBE. In rev-vdW-DF2, all of them were too strong. RPBE's error is mostly that of NH₃ and two alkanes, which it binds too weakly or not at all. In rev-vdW-DF2, 7 differences between them of over 0.2 eV (0.61 on average) were 25% off, and 100% had the right sign. So rev-vdW-DF2 missed our pass mark (0.2 eV and 25%, with differences under 50% off and 85% right in sign). Trends between faces are barely tested. No measured case had a halogen, a precursor or a large ligand, or was on Mo or a compound.", "That check is of clean faces. Among spectators only two values were checked, water's binding among O on Ru and CO's barrier to burning among O on Rh (with 0.44 of a layer, against the measured 0.5), and the mean absolute error was 0.18 eV (20% of the mean size) in rev-vdW-DF2, 0.33 (37%) in r²SCAN+rVV10, 0.18 (21%) in optB88-vdW and 0.27 (30%) in RPBE. These are too few for a pass.", "A lower arrangement may exist. A fragment that is no step's reactant has seldom had such a start.", "Of 161 random states and tops on covered faces, a search twice as long from another seed found one lower by over 0.1 eV for 29 (18%), by 1.12 eV at most, and only a higher one for 25. It found one for 1 of the 2 that had none.", "In 14 random cases with no spin in the narrower cells, VASP's r²SCAN+rVV10 gave the saddles' heights over their two ends within 0.008 eV of this program's on average (1.0% of their mean size), and 0.04 eV at worst."], "search": "The learned potential PET-MAD relaxed 72 starts, and then 32 changes to the lowest. Some were set aside, as it bonded to a spectator (9 starts); it broke up (3 starts). Another learned potential relaxed the lowest again. DFT relaxed 5 of the proposed structures.", "reaction": "4 CH4(g) → CCHCHC* + 7 H2(g)", "its_energy_eV": {"covered": {"rev-vdW-DF2": 3.98, "r²SCAN+rVV10": 4.37, "optB88-vdW": 4.12, "RPBE": 5.51, "range": "1.53 eV, 34% of their mean size (0.39 eV without RPBE)", "signs": "agree"}, "clean": {"rev-vdW-DF2": 3.97, "r²SCAN+rVV10": 4.33, "optB88-vdW": 4.14, "RPBE": 5.41}}, "rise_from_the_clean_face_eV": {"rev-vdW-DF2": 0.01, "r²SCAN+rVV10": 0.04, "optB88-vdW": -0.01, "RPBE": 0.1, "range": "0.11 eV, of values near zero (0.05 eV without RPBE)", "signs": "too near zero to tell"}, "in_rev-vdW-DF2": {"bonded": "C to 3 Rh (×2); C to 1 Rh (×2)", "bonded_on_the_clean_face": "C to 3 Rh (×2); C to 1 Rh (×2)", "bonds_to_the_slab_Å": {"C1–Rh(s)": [1.96, 2.0, 2.02], "C2–Rh(s)": [2.32], "C4–Rh(s)": [2.35], "C6–Rh(s)": [1.97, 2.0, 2.02]}, "own_bonds_Å": {"C1–C2": 1.43, "C2–H3": 1.09, "C2–C4": 1.46, "C4–H5": 1.09, "C4–C6": 1.42}, "bader_charge_e": -0.48, "bader_charges_e": {"C1": -0.32, "C2": -0.03, "H3": 0.11, "C4": -0.03, "H5": 0.11, "C6": -0.31}, "work_function_eV": {"the_layer_alone": 6.57, "with_it": 6.03}, "wavenumbers_cm-1": "177 253 350 372 431 510 520 553 743 749 836 982 1111 1158 1246 1339 3066 3078", "to_the_nearest_spectators_Å": ["H3–O(l) 3.04", "C6–C(l) 3.23", "C1–C(l) 4.15"], "structure_Å": "C1 0.00 0.00 1.21; C2 -0.54 -0.95 2.13; H3 -1.30 -0.71 2.87; C4 0.19 -2.22 2.15; H5 0.00 -2.97 2.92; C6 1.28 -2.27 1.24; Rh(s) -1.39 -0.78 -0.02; Rh(s) 1.40 -0.73 -0.03; Rh(s) -0.04 1.59 0.07; Rh(s) -0.06 -3.12 -0.01; Rh(s) 2.68 -3.10 0.15; O(l) -3.92 -2.24 2.59; C(l) 4.05 -3.91 1.51; C(l) 2.71 3.14 1.40"}, "run_times": ["a search for a fragment's layers with the learned potential PET-MAD (104 atoms): 1,546 s on 16 vCPUs (AMD EPYC).", "anneals by molecular dynamics, and relaxations with a learned potential, and not DFT (72 atoms): 79 s on one shared H100.", "relaxations with a learned potential, and not DFT, 2 runs (72 to 78 atoms): 1 to 2 s each on one shared H100.", "rev-vdW-DF2 relaxation of a slab in our DFT code, 9 runs (72 to 78 atoms): 45 to 250 s each on 16 vCPUs (AMD EPYC, Intel Xeon).", "rev-vdW-DF2 single point on a slab in our DFT code, with a search for lower electronic states, 4 runs (72 to 78 atoms): 38 to 303 s each on 16 vCPUs (AMD EPYC, Intel Xeon).", "a search for a fragment's poses with the learned potential PET-MAD (70 atoms): 242 s on 16 vCPUs (AMD EPYC).", "a search for a fragment's poses among spectators with the learned potential PET-MAD (78 atoms): 220 s on 16 vCPUs (AMD EPYC).", "r²SCAN+rVV10 single point on a slab in our DFT code, with a search for lower electronic states, 2 runs (72 to 78 atoms): 237 to 355 s each on 16 vCPUs (AMD EPYC, Intel Xeon).", "optB88-vdW single point on a slab in our DFT code, with a search for lower electronic states, 2 runs (72 to 78 atoms): 45 to 73 s each on 16 vCPUs (AMD EPYC, Intel Xeon).", "RPBE single point on a slab in our DFT code, with a search for lower electronic states, 2 runs (72 to 78 atoms): 52 to 69 s each on 16 vCPUs (AMD EPYC, Intel Xeon).", "rev-vdW-DF2 force constants of an adsorbate by finite differences in our DFT code (78 atoms): 457 s on 16 vCPUs (AMD EPYC)."]}